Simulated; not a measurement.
{"fragment": "Hf(N(CH3)2)2(NH2)", "formula": "HfC4H14N3", "face": "HfN(100)", "about": "Part of a network of reactions for the thermal atomic layer deposition of HfN on itself. The slab was cut from the crystal at rev-vdW-DF2's lattice (a = 4.529 Å), and is 6.9 Å thick, with its lowest 50% of atoms held and Hf and N outermost. In rev-vdW-DF2 it had the lowest surface energy of 6 endings with the film's own formula, of 6 low-index faces that aren't polar, each in its smallest cell. In rev-vdW-DF2's tests of this slab with Cl, CO and an adatom, a finer k-mesh than the energies' moved an energy of adsorption by up to 0.02 eV (1.1%), a wider cell (where the site was the same) by 0.01 eV (0.6%), and more held layers by 0.07 eV (3.0%), where the percentages are of those energies' mean size. Its low work function can bring the program's warning of density in the vacuum, but 7.5 Å more vacuum moved the energies of NH₃, NH₂ and Br by at most 0.001 eV (0.1% of their binding). Vibrations are taken on a rigid slab, so by the reduced mass the stretch of a bond to one of its N, other than H's, can be a quarter or more too low.", "method": "Plane-wave PAW DFT. rev-vdW-DF2 made the structures and vibrations, from starts that learned potentials proposed, and r²SCAN+rVV10, optB88-vdW and RPBE are single points on those structures. optB88-vdW is close kin to rev-vdW-DF2, so their agreement shows little, and RPBE has no dispersion, so it binds large fragments too weakly. A star marks what is adsorbed. Each fragment is alone in its cell on a clean face, where a film that grows is crowded and rough. Energies are electronic, with no zero-point energy unless they say so. The slab is Hf40N40, with its lowest 40 atoms held, in a cell of 1.03 nm² by 25 Å, with a dipole correction. Its k-mesh is 2×2 shifted for structures and 3×3 for energies, which are extrapolated from a Gaussian smearing of 0.2 eV. Each energy had a search for lower electronic states. rev-vdW-DF2's also tested for a magnet, and the other methods have spin only where it found one. Free molecules and solids were relaxed in rev-vdW-DF2 too, in cells and meshes of their own, and each method has one cutoff for them and the slab. Atoms count as bonded within 1.22 times the sum of their covalent radii plus 0.1 Å, and hollows of different stacking aren't told apart. Wavenumbers are with the slab held still, so by the reduced mass the stretch of a bond to one of its atoms is too low, by up to about half where that atom is much the lighter.", "search": "The learned potential PET-MAD relaxed 112 starts, which were made by docking it at random sites. It then tried 96 changes to the lowest. Another learned potential relaxed 144 more starts. DFT relaxed 5 of the proposed structures.", "known_errors": ["Against 9 binding energies of H, O and small molecules on Ru, Rh and Ir, derived from measurements, the mean absolute error was 0.33 eV (29% of the mean size) in rev-vdW-DF2, 0.49 (43%) in r²SCAN+rVV10, 0.33 (29%) in optB88-vdW and 0.29 (25%) in RPBE. In rev-vdW-DF2, all of them were too strong. RPBE's error is mostly that of NH₃ and two alkanes, which it binds too weakly or not at all. In rev-vdW-DF2, 7 differences between them of over 0.2 eV (0.61 on average) were 25% off, and 100% had the right sign. So rev-vdW-DF2 missed our pass mark (0.2 eV and 25%, with differences under 50% off and 85% right in sign). Trends between faces are barely tested. No measured case had a halogen, a precursor or a large ligand, or was on Mo or a compound.", "In all 26 whole reactions that were checked against tabulated enthalpies (of metal halides, carbonyls and RuO₄), all four methods put the way from the gaseous precursor to the film too far uphill, by a mean 1.6 to 1.9 eV a molecule (47% to 57% of the mean size). Their spread doesn't show this error, and how it's shared among the steps is unknown.", "A random 75 early fragments were searched again, about three times as hard and from another seed. In rev-vdW-DF2 that found a state over 0.1 eV lower (3% of a mean formation energy) in 6 of them, by at most 0.8 eV. The larger ones among them had had about 50 to 65 starts on PET-MAD, where later ones have 112."], "formation_energy_eV": {"reaction": "Hf(solid) + 4 CH4(g) + 3 NH3(g) → Hf(N(CH3)2)2(NH2)* + 5.5 H2(g)", "rev-vdW-DF2": -0.15, "r²SCAN+rVV10": -0.3, "optB88-vdW": -0.59, "RPBE": 2.92, "range": "3.51 eV, 355% of their mean size (0.44 eV without RPBE)", "signs": "differ, but only by RPBE's"}, "in_rev-vdW-DF2": {"bonded": "Hf to 4 Hf and 1 N; N to 1 Hf (×3)", "bonds_to_the_slab_Å": {"Hf1–N(s)": [2.07], "Hf1–Hf(s)": [3.11, 3.11, 3.12, 3.15], "N6–Hf(s)": [2.37], "N15–Hf(s)": [2.37], "N20–Hf(s)": [2.31]}, "own_bonds_Å": {"Hf1–N6": 2.25, "C2–N6": 1.47, "N6–C7": 1.47, "Hf1–N15": 2.25, "C11–N15": 1.47, "N15–C16": 1.47, "Hf1–N20": 2.2}, "bader_charge_e": -0.48, "bader_charges_e": {"Hf1": 1.68, "C2": 0.3, "N6": -1.22, "C7": 0.29, "C11": 0.29, "N15": -1.22, "C16": 0.3, "N20": -1.32}, "work_function_eV": {"clean": 2.87, "with_it": 2.58}, "d_band_centre_of_the_bonded_atoms_when_clean_eV": 1.44, "moment_of_the_cell_μB": 0.73, "largest_move_of_a_slab_atom_Å": 0.14, "wavenumbers_cm-1": "69 71 92 99 134 140 146 157 165 199 223 232 235 247 275 280 299 313 317 374 378 430 477 486 504 574 599 892 900 1019 1021 1066 1069 1086 1090 1113 1116 1197 1198 1365 1366 1389 1390 1411 1413 1428 1428 1437 1440 1447 1459 1500 2761 2787 2830 2842 2869 2872 2875 2878 2980 2983 2985 2991 3335 3405", "poses_and_their_eV_above_it_on_the_structures_mesh": [["Hf to 4 Hf and 1 N; N to 1 Hf (×3)", 0.0], ["Hf to 4 Hf and 1 N; N to 1 Hf (×2)", 0.18], ["Hf to 4 Hf and 1 N; N to 1 Hf (×3)", 0.18]], "structure_Å": "Hf1 0.00 0.00 2.08; C2 2.14 -2.35 2.94; H3 3.17 -2.74 2.79; H4 1.96 -2.35 4.04; H5 1.45 -3.07 2.48; N6 1.99 -1.01 2.36; C7 3.04 -0.17 2.95; H8 2.95 0.87 2.59; H9 4.05 -0.56 2.70; H10 2.98 -0.16 4.06; C11 -1.89 2.37 2.96; H12 -0.99 2.88 2.60; H13 -2.79 2.98 2.69; H14 -1.86 2.32 4.06; N15 -1.98 1.02 2.36; C16 -3.16 0.37 2.95; H17 -3.35 -0.60 2.48; H18 -3.04 0.22 4.05; H19 -4.07 1.00 2.81; N20 -0.99 -1.95 2.29; H21 -0.47 -2.72 2.71; H22 -1.94 -1.98 2.69; Hf(s) 1.03 2.05 -0.04; Hf(s) 2.05 -1.05 -0.01; Hf(s) -2.07 1.02 -0.01; Hf(s) -1.06 -2.10 -0.01; N(s) -0.02 -0.04 0.01"}, "run_times": ["a search for a fragment's poses with the learned potential PET-MAD (102 atoms): 858 s on 16 vCPUs (AMD EPYC).", "relaxations with a learned potential, and not DFT (102 atoms): 22 s on one shared H100.", "rev-vdW-DF2 relaxation of a slab, 6 runs (80 to 102 atoms): 41 to 1,078 s each on 16 vCPUs (AMD EPYC, Intel Xeon).", "rev-vdW-DF2 single point on a slab, with a search for lower electronic states, 2 runs (80 atoms): 50 to 641 s each on 16 vCPUs (AMD EPYC, Intel Xeon).", "r²SCAN+rVV10 single point on a slab, with a search for lower electronic states (80 atoms): 185 s on 16 vCPUs (AMD EPYC).", "optB88-vdW single point on a slab, with a search for lower electronic states (80 atoms): 68 s on 16 vCPUs (AMD EPYC).", "RPBE single point on a slab, with a search for lower electronic states (80 atoms): 60 s on 16 vCPUs (AMD EPYC).", "rev-vdW-DF2 single point on a slab, with a search for lower electronic states (102 atoms): 319 s on 32 vCPUs (AMD EPYC).", "rev-vdW-DF2 force constants of an adsorbate by finite differences in the DFT code, 4 runs (102 atoms): 1,410 to 1,922 s each on 16 vCPUs (AMD EPYC, Intel Xeon).", "r²SCAN+rVV10 single point on a slab, with a search for lower electronic states (102 atoms): 463 s on 32 vCPUs (AMD EPYC).", "optB88-vdW single point on a slab, with a search for lower electronic states (102 atoms): 816 s on 32 vCPUs (AMD EPYC).", "RPBE single point on a slab, with a search for lower electronic states (102 atoms): 274 s on 32 vCPUs (AMD EPYC)."]}